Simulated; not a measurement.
{"formula": "LiTaO2", "space_group": "P6_3/mmc", "property": "doping limits", "method": {"name": "r²SCAN supercells of the charged native defects, at one k-point, corrected for their size, and set against HSE06's band edges", "program": "VASP 6.6.1, with our DFT code for the band edges and the permittivity, and pydefect 0.10.1 for the correction", "known_error": "Where two crystals' limits differed by 0.75 eV or more, the one with the lower value had reached the higher measured carrier density in 26 of 26 p-type pairs, mostly against three oxides, and 36 of 47 n-type ones, and in wide gaps the limits can be too hopeful by 0.7 eV or more."}, "notes": ["The limits are from vacancies of Li, Ta and O; interstitial Li, Ta and O; the antisites Li on Ta, Li on O, Ta on Li, Ta on O, O on Li and O on Ta. Net charges are in brackets, with any spin. The elements' usual charges are no guide here, so each is taken with its electrons paired at growing charges of both signs, up to one that is too great for it, and beyond 4 only as far as its ions' full charges lead. One that involves only Li keeps its usual charge, though. Unpaired electrons are tried where one of those states has a level for them. A listed state needn't be the defect's stable one anywhere in the gap, and at a high charge may include carriers that the host traps beside it. A defect that rebuilds its bonds in a way that wasn't calculated may cost less, which would make a limit too hopeful. The supercell has 96 atoms, and its images lie 10.0 Å apart. There, at one mean-value k-point, away from Γ, VASP relaxed 131 defect structures with PBEsol, and then, with r²SCAN, each defect's best at each charge that it held. A relaxation stops, often at its first step in the second functional, once it is predicted to gain under 4 meV more in the first or 8 meV in the second, and that gain is counted. One that runs out of steps may have up to 50 meV left. The size correction (after Kumagai and Oba) uses a static permittivity of 8.7 to 16.7 by axis.", "A limit is the Fermi level at which the first of these native defects costs nothing, and says nothing of whether a dopant dissolves or is shallow.", "The remaining notes are on the crystal's structure and ground state.", "The gap in r²SCAN is typically 20 to 30% too narrow, by our tests.", "With spin–orbit coupling a gap in r²SCAN is usually too narrow, so it needn't be nearer the real one than the gap without."], "values": {"host_band_gap_eV": 2.69, "p_type_limit_above_valence_band_eV": null, "n_type_limit_below_conduction_band_eV": 1.34, "growth_for_these_limits": "the best for each doping"}, "structure": {"cell": {"a": 2.891, "c": 10.48}, "sites": [["Li", "2a", 0, 0, 0], ["Ta", "2c", "1/3", "2/3", 0.25], ["O", "4f", "1/3", "2/3", 0.6227]], "relaxed_in": "r²SCAN", "starting_structure": "a calculated one from the Alexandria database"}, "ground_state": {"method": "r²SCAN", "program": "our DFT code", "energy_above_hull_meV_per_atom": 0, "magnetic_order": "none"}, "notes_on_the_results": {"notes": ["Aligned by the mean electrostatic potential, HSE06's valence-band top lies 0.30 eV below r²SCAN's, and its conduction-band bottom 0.28 eV above r²SCAN's, whose gap is 2.12 eV with the supercell's settings. These values leave out spin–orbit coupling, which narrows the ground state's gap by 0.22 eV. HSE06 can make a gap this wide too narrow, and both limits too hopeful. In our tests the limits were up to 0.7 eV too hopeful in main-group oxides and nitrides, and the gaps fell shortest in salts, while those of titanates and a tantalate were about right. The chemical potentials are bounded by the crystal's competing phases, calculated in our DFT code with r²SCAN at 0 K, and by O₂ at 1000 K and 1 bar, with free energies from CODATA and the NIST-JANAF tables. Any lower form of its own formula is ignored.", "p-type limit: not settled, since the atoms didn't settle around interstitial Ta (5+), which might pin first. The structures that did settle put it at −0.85 eV or more, counted from the valence-band top into the gap. Only with the Fermi level at that value would Ta on Li (4+) cost nothing. This is with chemical potentials, counted from the elements at 0 K, of −1.28 eV for Li, −0.29 eV for Ta and −4.39 eV for O, in equilibrium with solid Li₃TaO₄ from the Materials Project and solid LiTaO₃ from the Materials Project.", "In that growth, with the Fermi level at the valence-band top, the formation energies, in the order in which the donors would pin it, are 3.40 eV for Ta on Li (4+), 3.36 eV for Ta on Li (3+, spin 1/2), 2.59 eV for Li on Ta (2+), 6.24 eV for interstitial Ta (4+, spin 1/2), 3.91 eV for Ta on Li (2+, spin 1), 2.02 eV for interstitial Li (+), 2.22 eV for the Ta vacancy (+), 2.29 eV for Li on Ta (+, spin 1/2), 7.30 eV for interstitial Ta (3+), 3.35 eV for Li on O (+), 7.28 eV for interstitial Ta (2+, spin 1/2), 8.73 eV for Ta on O (2+, spin 1/2), 4.99 eV for Ta on Li (+, spin 1/2), 8.77 eV for Ta on O (+) and 9.61 eV for interstitial Ta (+). Where a defect costs more at a greater charge, by these energies it never takes that charge with the Fermi level in the gap. Ta on Li (4+) has 6 O at 2.05 Å, where Li had 6 O at 2.11 Å.", "n-type limit: 1.34 eV, counted from the conduction-band bottom into the gap. With the Fermi level there, the Li vacancy (−) costs nothing. This is in the growth that favours n-type doping most, with chemical potentials, counted from the elements at 0 K, of −1.00 eV for Li, 0.00 eV for Ta and −4.67 eV for O, in equilibrium with elemental Ta and solid Li₃TaO₄ from the Materials Project.", "In that growth, with the Fermi level at the conduction-band bottom, the formation energies, in the order in which the acceptors would pin it, are −1.34 eV for the Li vacancy (−), −1.97 eV for Li on Ta (3−, spin 1/2), −2.30 eV for Li on Ta (4−), −1.06 eV for Li on Ta (2−), −1.45 eV for the Ta vacancy (3−, spin 1), −1.84 eV for the Ta vacancy (4−, spin 1/2), −0.82 eV for the Ta vacancy (2−, spin 1/2), −1.70 eV for the Ta vacancy (5−), 0.03 eV for O on Ta (5−), 0.06 eV for O on Ta (4−, spin 1/2), 0.42 eV for O on Ta (3−, spin 1), 0.35 eV for the O vacancy (2−), 0.20 eV for Li on Ta (−, spin 1/2), 0.58 eV for the O vacancy (−, spin 1/2), 0.76 eV for the Ta vacancy (−, spin 1), 1.66 eV for O on Ta (2−, spin 1/2), 2.70 eV for O on Li (3−), 4.55 eV for Ta on Li (4−), 3.68 eV for Li on O (3−), 5.22 eV for interstitial O (4−), 4.75 eV for interstitial O (3−, spin 1/2), 3.17 eV for interstitial O (2−), 4.96 eV for Ta on Li (3−, spin 1/2), 7.01 eV for Ta on O (4−, spin 1/2), 3.51 eV for Li on O (2−, spin 1/2), 4.25 eV for O on Li (2−, spin 1/2), 6.97 eV for Ta on O (3−), 5.10 eV for Ta on Li (2−), 8.12 eV for interstitial Ta (3−), 3.37 eV for O on Ta (−), 7.03 eV for Ta on O (2−, spin 3/2), 3.69 eV for Li on O (−, spin 1), 8.35 eV for interstitial Ta (2−, spin 1/2), 5.00 eV for interstitial O (−, spin 1/2), 5.84 eV for Ta on Li (−, spin 1/2), 6.05 eV for O on Li (−), 7.70 eV for Ta on O (−, spin 1) and 8.75 eV for interstitial Ta (−). Where a defect costs more at a greater charge, by these energies it never takes that charge with the Fermi level in the gap. Around the Li vacancy (−), its 6 nearest O (at first 2.11 Å away) move about 0.05 Å outwards.", "The Ta vacancy (3+), the Ta vacancy (2+), the O vacancy (2+), the O vacancy (+), interstitial O (2+), interstitial O (+), Li on Ta (4+), Li on Ta (3+), Li on O (3+), Li on O (2+), Ta on O (3+), O on Li (+) and O on Ta (+) are left out, since each doesn't hold that charge here, and takes electrons from the valence band or from distant atoms. The O vacancy (4−), the O vacancy (3−), O on Ta (7−) and O on Ta (6−) are left out, since each doesn't hold that charge here, and gives electrons to the conduction band or to distant atoms. Whether a defect holds a charge was tested only in PBEsol or r²SCAN, so a state that is left out might be held with the Fermi level between r²SCAN's band edge and HSE06's. A hole or an electron in a wide orbital that is made of a band's own states is taken to move with that band's edge from r²SCAN to HSE06. The formation energies above include that change, which is 0.55 eV for interstitial O (4−), 0.55 eV for interstitial O (3−, spin 1/2) and 0.28 eV for Ta on Li (3−, spin 1/2)."]}, "run_times": {"this_property": ["Our DFT code, r²SCAN single point (8 atoms, 192 k-points): 3 s on 4 vCPUs (Intel Xeon 6975P-C).", "Our DFT code, HSE06 single point with band energies (8 atoms, 192 k-points, bands at 3 k-points): 24 s on 16 vCPUs (AMD EPYC).", "Our DFT code, r²SCAN single point with band energies (8 atoms, 300 k-points, bands at 4 k-points): 6 s on 4 vCPUs (AMD EPYC).", "Our DFT code, r²SCAN DFPT Γ-point phonons, permittivity and Born charges with their ground state (8 atoms, 243 k-points, further k-points of its own for the field's response): 12 s on 16 vCPUs (AMD EPYC).", "pydefect, finite-size charge corrections, 195 runs: 2 to 4 s each on 4 vCPUs, summing to 7.6 min.", "Its runs, timed or not, include those on the perfect crystal, and any on an element, but not those behind its hull of competing phases."]}}